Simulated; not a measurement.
{"formula": "C12H8O2", "space_group": "P2_1/c", "property": "Bader charges", "method": {"name": "r²SCAN+rVV10, with Bader's analysis of the density", "program": "our DFT code", "known_error": "In our tests on over 100 crystals, our DFT code's and VASP's mean charges of an element differed by 0.01 e in the median, and by about 0.3 e at most, in perchlorates, where our DFT code's match a calculation with all the electrons."}, "notes": ["Sites are numbered by element in the order of the structure's list, and are given only where an element's atoms differ by 0.05 e or more.", "A Bader charge is not an oxidation state: in a salt it's usually smaller, and in an alloy it also counts how the atoms share the space.", "Our own script averages the atoms' charges, and gives any maximum of the density on a bond between two like atoms of a non-metal or metalloid to those atoms."], "caution": "The crystal's structure or ground state is in some doubt; see the notes after the results.", "values": {"mean_charges_e": {"C": 0.13, "H": 0.1, "O": -1.17}, "charges_of_unlike_sites_e": {"C1": 0.96, "C2": -0.05, "C3": -0.06, "C4": -0.05, "C5": -0.03, "C6": -0.01}, "mean_basin_volumes_Å3": {"C": 9.9, "H": 5.7, "O": 17.9}}, "structure": {"cell": {"a": 3.66, "b": 11.792, "c": 9.41, "beta": 89.71}, "sites": [["C", "4e", 0.0752, 0.1227, 0.1958], ["C", "4e", 0.1757, 0.1903, 0.3189], ["C", "4e", 0.1759, 0.0031, 0.1997], ["C", "4e", 0.3321, 0.5429, 0.8162], ["C", "4e", 0.3424, 0.1439, 0.4326], ["C", "4e", 0.4209, 0.0243, 0.4395], ["H", "4e", 0.1089, 0.2202, 0.8173], ["H", "4e", 0.1166, 0.5477, 0.6064], ["H", "4e", 0.3888, 0.6329, 0.8171], ["H", "4e", 0.4155, 0.1988, 0.5198], ["O", "4e", 0.0925, 0.6643, 0.4059]], "relaxed_in": "r²SCAN+rVV10", "starting_structure": "a measured one from the Crystallography Open Database"}, "ground_state": {"method": "r²SCAN+rVV10", "program": "our DFT code", "energy_above_hull_meV_per_atom": 276, "magnetic_order": "none"}, "notes_on_the_results": {"notes": ["The remaining notes are on the crystal's structure and ground state.", "Another structure of this formula, one from the Materials Project in space group Pbcn, whose strongest bonds, judged by their lengths, form chains, lies 27 meV per atom below the crystal.", "In our tests on crystals of molecules, so narrow a gap in r²SCAN+rVV10 was typically 25 to 40% narrower than HSE06's, which may itself be too narrow."]}, "run_times": {"this_property": ["Our DFT code, r²SCAN+rVV10 single point with Bader charges (44 atoms, 96 k-points): 17 s on 16 vCPUs (AMD EPYC)."]}}